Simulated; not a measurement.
{"formula": "Ba2CaCoFe2F14", "space_group": "C2/c", "property": "relaxed structure and formation energy", "method": {"name": "r²SCAN+U (U = 2.3 eV on Co and 2.5 eV on Fe)", "program": "dft", "known_error": "On oxides and halides with a U in our tests, it missed measured formation enthalpies by 0.03 eV per atom and volumes by 1% on average. Its competing phases and elements may have used any of our builds. Put on one zero, their energies agreed within 0.13 meV per atom in nine of ten, but about one magnetic run in fifty ended in another state."}, "notes": ["A learned potential took the relaxation's first steps, and DFT finished it. No distortion of lower symmetry was looked for, except any that an order of spins or orbitals brings, so the crystal may be unstable against one.", "The hull is built from a list of measured and predicted phases of these elements, in the same method. Most of those were relaxed by a learned potential and then loosely by DFT, which in a few left the potential's cell as it was.", "The energies of the metals with a U, and of O₂, F₂ and Cl₂, each have a shift that is fitted to measured formation enthalpies.", "In our tests on fluorides of Cr and Co, the method favoured the metal's higher valence by about 0.2 eV per metal atom, which bears on the energy above the hull.", "A label such as F1 counts that element's sites, in the structure's order.", "The formation energy is relative to bcc Ba, fcc Ca, Co's fitted energy, Fe's fitted energy and F₂'s fitted energy.", "Our list of phases has no other structure of this formula, so none was compared.", "The relaxed crystal is itself among the listed phases, one from the Materials Project.", "In our tests on five chlorides and bromides, the gap in r²SCAN with a U was up to 1.5 eV too narrow. We have tested no fluoride, whose gap may be several eV too narrow.", "r²SCAN+U can choose the wrong magnetic order, or give one to a crystal that really has none."], "caution": "Some of these results are doubtful; see the notes after them.", "structure": {"cell": {"a": 13.73, "b": 5.35, "c": 14.85, "beta": 91.01}, "sites": [["Ba", "8f", 0.1926, 0.4513, 0.1197], ["Ca", "4e", 0, 0.9415, 0.25], ["Co", "4a", 0, 0, 0], ["Fe", "8f", 0.1172, 0.4926, 0.3764], ["F", "8f", 0.0119, 0.4102, 0.6577], ["F", "8f", 0.0551, 0.0891, 0.1199], ["F", "8f", 0.0836, 0.3141, 0.4848], ["F", "8f", 0.1238, 0.2001, 0.9524], ["F", "8f", 0.1267, 0.2144, 0.2957], ["F", "8f", 0.1609, 0.2883, 0.778], ["F", "8f", 0.2497, 0.0528, 0.586]], "relaxed_in": "r²SCAN+U (U = 2.3 eV on Co and 2.5 eV on Fe)", "before_relaxation": {"source": "a calculated one from the Materials Project", "space_group": "C2/c", "cell": {"a": 13.924, "b": 5.433, "c": 15.075, "beta": 91.28}, "sites": [["Ba", "8f", 0.1915, 0.453, 0.1198], ["Ca", "4e", 0, 0.9416, 0.25], ["Co", "4a", 0, 0, 0], ["Fe", "8f", 0.1178, 0.4936, 0.3767], ["F", "8f", 0.011, 0.4116, 0.6582], ["F", "8f", 0.056, 0.0818, 0.1188], ["F", "8f", 0.0821, 0.3128, 0.4841], ["F", "8f", 0.1249, 0.2042, 0.952], ["F", "8f", 0.1254, 0.214, 0.2971], ["F", "8f", 0.1618, 0.2908, 0.7784], ["F", "8f", 0.2498, 0.0566, 0.5859]]}}, "values": {"formation_energy_eV_per_atom": -3.348, "energy_above_hull_meV_per_atom": 0, "band_gap_eV": 2.24, "gap_is_direct": false, "least_direct_gap_eV": 3.02, "density_g_per_cm3": 4.58, "volume_Å3_per_atom": 13.63, "magnetic_order": "ferrimagnetic", "kind_of_order_is_decided_in_this_method": false, "net_moment_μB_per_formula_unit": 7.0, "dimensions_of_bonding": 3, "is_polar": false, "nearest_neighbours_Å": {"Fe–F": 1.91, "Co–F": 1.98, "Ca–F": 2.23, "Ba–F": 2.66}, "neighbours": {"Ba": "12 F at 2.66 to 3.22 Å [distorted BaF₁₂ anticuboctahedron]", "Ca": "8 F at 2.23 to 2.56 Å", "Co": "6 F (2 at 1.98, 2 at 2.05 and 2 at 2.14 Å) [CoF₆ octahedron, angles 83 to 97°]", "Fe": "6 F at 1.91 to 2.00 Å [FeF₆ octahedron, angles 85 to 99°]", "F1": "1 Fe at 1.91 Å, 1 Ca at 2.33 Å and 1 Ba at 2.66 Å", "F2": "1 Co at 1.98 Å, 1 Ca at 2.23 Å and 1 Ba at 2.71 Å", "F3": "1 Fe at 1.94 Å, 1 Co at 2.05 Å (Fe–F–Co 130°) and 1 Ba at 2.78 Å", "F4": "1 Fe at 2.00 Å, 1 Co at 2.14 Å (Fe–F–Co 125°) and 2 Ba at 2.87 and 2.96 Å", "F5 and F6": "1 Fe at 1.92 to 1.97 Å, 1 Ca at 2.36 to 2.56 Å and 2 Ba at 2.77 to 3.10 Å", "F7": "1 Fe at 1.92 Å and 3 Ba (1 at 2.81, 1 at 2.86 and 1 at 3.22 Å)"}, "shortest_distances_of_other_pairs_Å": {"Ca–Fe": 3.43, "Ba–Fe": 3.58, "Co–Fe": 3.61, "Ca–Co": 3.73, "Ba–Co": 3.98}, "lowest_mixture_of_other_formulas": [{"formula": "BaFeF5", "space_group": "P2_1/c", "share_of_atoms": 0.7, "formation_energy_eV_per_atom": -3.359, "structure_is_from": "the Materials Project"}, {"formula": "CaF2", "space_group": "Fm-3m", "share_of_atoms": 0.15, "formation_energy_eV_per_atom": -4.259, "structure_is_from": "the Materials Project"}, {"formula": "CoF2", "space_group": "P4_2/mnm", "share_of_atoms": 0.15, "formation_energy_eV_per_atom": -2.363, "structure_is_from": "the Materials Project"}], "energy_above_that_mixture_meV_per_atom": -4}, "notes_on_the_results": {"notes": ["Through its 12 F, Ba shares faces with 1 Ba and 2 Fe, edges with 3 Ba, 3 Ca, 1 Co and 2 Fe, and corners with 2 Ba, 2 Co and 1 Fe. Through its 8 F, Ca shares edges with 6 Ba and 2 Fe, and corners with 2 Co and 2 Fe. Through its 6 F, Co shares edges with 2 Ba, and corners with 4 Ba, 2 Ca and 4 Fe. Through its 6 F, Fe shares faces with 2 Ba, edges with 2 Ba and 1 Ca, and corners with 1 Ba, 1 Ca and 2 Co.", "The magnetic order is undecided, since the lowest states are too close to rank with confidence.", "Occupations of the d shells' natural orbitals, out of 1 for each spin, with U = 2.3 eV on Co and 2.5 eV on Fe: Co, majority 1.00 × 3, 0.99 × 2 and minority 1.00 × 2, 0.10, 0.07, 0.03; Fe, majority 1.00, 0.99 × 4 and minority 0.22, 0.20, 0.08 × 3.", "The electrons with a U may settle in several states, and this is the lowest that a search found in this cell.", "The band gap runs from the top of the valence bands at Γ in the majority spin to the bottom of the conduction bands at Γ in the other. The least direct gap within one spin lies at Γ."]}, "run_times": {"relaxation_and_ground_state": ["The learned potential PET-OMat, first guess at the structure, which DFT may not use (40 atoms): 11 s on 4 vCPUs (AMD EPYC).", "r²SCAN+U single point, 7 runs (spin-polarised): from 41 s (40 atoms, 12 k-points, light settings) to 2.7 min (40 atoms, 24 k-points) on 4 vCPUs, summing to 11 min.", "r²SCAN+U single point, 4 runs (spin-polarised): from 28 s (40 atoms, 24 k-points) to 2.1 min (80 atoms, 40 k-points) on 16 vCPUs, summing to 4.4 min.", "r²SCAN+U single point (80 atoms, 12 k-points, spin-polarised, light settings): 4 s on one H100 GPU.", "r²SCAN+U search for the lowest filling of the orbitals, 2 runs (40 atoms, 9 k-points, spin-polarised, light settings): 48 s to 12 min each on 4 vCPUs (Intel Xeon 6975P-C).", "r²SCAN+U relaxation (40 atoms, 24 k-points, spin-polarised, 5 steps): 2.5 min on 4 vCPUs (Intel Xeon 6975P-C).", "r²SCAN+U single point, 18 runs (light settings): from 16 s (40 atoms, 24 k-points) to 49 s (40 atoms, 24 k-points, spin-polarised) on 16 vCPUs (AMD EPYC), summing to 10 min.", "r²SCAN+U single point with band energies (40 atoms, 80 k-points, bands at 34 k-points, spin-polarised): 1.9 min on 16 vCPUs (Intel Xeon).", "r²SCAN+U single point with band energies (40 atoms, 80 k-points, bands at 5 k-points, spin-polarised): 4.8 min on 4 vCPUs (Intel Xeon Platinum 8124M).", "Together these used 6.5 vCPU-hours and 4 s of an H100."]}}